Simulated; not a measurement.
{"formula": "NaTlCuBr3", "space_group": "P2_1/m", "property": "refractive index and optical absorption", "method": {"name": "r²SCAN+rVV10 by independent particles, moved to HSE06's gap, without excitons, local fields, phonons or spin–orbit coupling", "program": "dft", "known_error": "In our tests on 54 crystals with direct gaps over 1.2 eV, it missed the refractive index measured below the gap by 3% on average, while Abbe numbers were about a quarter too high, and absorption near the edge was often only half the measured."}, "notes": ["If p, d or f levels of Tl form a band edge, spin–orbit coupling mixes them, which can brighten a weak or forbidden transition, though not one that parity forbids, and can shrink the spread between polarisations.", "The onsets share the error of HSE06's gap. In our tests on 80 compounds of Cu or Ag, HSE06 missed the measured gap by 0.35 eV on average, and was usually too narrow.", "In our tests on five halides of Tl or Pb, HSE06's gap with the coupling was 0.4 to 1.0 eV narrower than the measured one.", "Coordinates of k are in the reciprocal axes of the conventional cell.", "The remaining notes are on the crystal's structure and ground state.", "r²SCAN binds monovalent Cu in halides too weakly against divalent Cu and the metal, by 0.3 to 0.5 eV for each Cu atom in our tests against measurement. So it makes the real CuCl, CuBr and CuI unstable, and halides with less Cu too stable.", "r²SCAN+rVV10 puts Cu's and Ag's filled d levels too high, so such a compound's gap is typically 1 to 2 eV too narrow, and can close.", "With spin–orbit coupling a gap in r²SCAN+rVV10 is usually too narrow, so it needn't be nearer the real one than the gap without."], "caution": "Some of these results are doubtful; see the notes after them.", "structure": {"cell": {"a": 9.098, "b": 4.113, "c": 9.268, "beta": 104.55}, "sites": [["Na", "2e", 0.1587, 0.25, 0.1399], ["Tl", "2e", 0.6952, 0.25, 0.2243], ["Cu", "2e", 0.5643, 0.25, 0.58], ["Br", "2e", 0.0506, 0.25, 0.8196], ["Br", "2e", 0.291, 0.25, 0.4694], ["Br", "2e", 0.6095, 0.25, 0.8547]], "relaxed_in": "r²SCAN+rVV10", "starting_structure": "a calculated one from the Alexandria database"}, "values": {"refractive_index_at_long_wavelengths": 1.96, "electronic_permittivity": 3.84, "refractive_index_at_589_nm": 2.02, "refractive_index_at_589_nm_by_polarisation": {"at 37° from a": 1.99, "along b": 2.02, "at 23° from c": 2.04}, "birefringence_at_long_wavelengths": 0.036, "birefringence_at_589_nm": 0.046, "abbe_number": 22, "onset_of_direct_absorption_at_1_per_μm_eV": 3.56, "onset_above_band_gap_eV": 0.09, "onset_of_direct_absorption_at_10_per_μm_eV": 4.53, "direct_absorption_at_589_nm_per_μm": 0, "efficiency_of_an_ideal_solar_cell_0.5_μm_thick_by_direct_absorption_percent": 1.0}, "ground_state": {"method": "r²SCAN+rVV10", "program": "dft", "energy_above_hull_meV_per_atom": 33, "magnetic_order": "none"}, "notes_on_the_results": {"notes": ["Every transition is moved up by 1.21 eV, which makes the least direct gap 3.46 eV, as in HSE06. That is also its band gap.", "The transition across r²SCAN+rVV10's least direct gap, at the zone-boundary point k = (0.5, 0, −0.5), is weak: its Kane energy 2|p|²/m is 0.33 eV, as a mean over polarisations. The first transition at that point whose mean Kane energy is 1 eV or more lies 0.84 eV higher.", "Some polarisation reaches 1 per μm at 3.48 eV, and at 4.04 eV all of them do, a spread of 0.56 eV. The first polarisation lies along b and the last at 10° from a, 90° apart.", "Up to 10 eV, the mean ε₂, smoothed by 0.1 eV, has peaks of 5.6 at 7.1 eV and 5.6 at 8.1 eV.", "Spin–orbit coupling, which is left out, narrows the least direct gap by 0.13 eV, and may move the onsets by as much."]}, "run_times": {"this_property": ["HSE06 single point with band energies (12 atoms, 30 k-points, bands at 6 k-points): 21 s on 16 vCPUs (Intel Xeon).", "r²SCAN+rVV10 single point with independent-particle optics (12 atoms, 48 k-points, 122 bands, k·p interpolation between the k-points): 76 s on 4 vCPUs (Intel Xeon).", "r²SCAN+rVV10 single point with independent-particle optics (12 atoms, 48 k-points, 1 k-point for the optics, 23 empty bands): 42 s on 4 vCPUs (Intel Xeon).", "Together these used 13 vCPU-minutes."]}}